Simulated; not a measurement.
{"formula": "RbSmO2", "space_group": "R-3m", "property": "point defect", "of": {"defect": "interstitial O"}, "method": {"name": "r²SCAN supercell at one k-point, searched from several starting structures in PBEsol, relaxed in VASP, given its energies by single points in our DFT code, corrected for its size, and set against HSE06's band edges", "program": "VASP 6.6.1 for the supercells' structures, with our DFT code for their energies, our DFT code for the band edges and the permittivity, and pydefect 0.10.1 for the correction", "known_error": "This sort of defect wasn't checked systematically, but donors' levels deeper than 0.1 eV were 0.4 eV from measured ones on average, and anion vacancies' 0.6 eV; formation energies were 0.5 eV off for Schottky and Frenkel pairs, nearly all in halides, and a like calculation of neutral oxygen vacancies was 0.8 eV off. All those tests but the oxygen vacancies' had VASP's energies for the supercells, and not our DFT code's. The cells weren't relaxed again in our DFT code, which would usually change the energies only slightly. A capture's relaxation and emission peak are more sensitive to that."}, "notes": ["Charges from +2 to −2 were calculated, in a supercell of 48 atoms whose images lie 9.9 Å apart. There, at one mean-value k-point, away from Γ, VASP relaxed 17 defect structures with PBEsol, and then, with r²SCAN, the best at each charge that the defect held. A relaxation stops, often at its first step in the second functional, once it is predicted to gain under 4 meV more in the first or 8 meV in the second, and that gain is counted. One that runs out of steps may have up to 50 meV left. The size correction (after Kumagai and Oba) uses a static permittivity of 10.3 to 19.0 by axis.", "Aligned by the mean electrostatic potential, HSE06's valence-band top lies 0.72 eV below r²SCAN's, and its conduction-band bottom 0.28 eV above r²SCAN's, whose gap is 3.93 eV with the supercell's settings. The 4f electrons of Sm are held in the core, so any band edge, level or trapping that they would bring is left out. Unless it is said below, a deep level stays put while those edges move, so its depth changes by that edge's shift.", "The remaining notes are on the crystal's structure and ground state.", "Sm is calculated as trivalent, with its 4f electrons held in the core, so their moment and levels are left out. Its PAW file is pslibrary's, regenerated with an added f projector that was set by agreement with VASP.", "Sm's empty 4f level may really lie below the conduction band, and narrow the gap.", "The gap in r²SCAN is usually too narrow, unless a real 4f level lies inside it."], "caution": "Some of these results are doubtful; see the notes after them.", "values": {"host_band_gap_eV": 4.93, "stable_charges": [1, 0, -2], "transition_levels": [{"charges": "+1/0", "above_valence_band_eV": 0.72, "below_conduction_band_eV": 4.21}, {"charges": "0/-2", "above_valence_band_eV": 3.12, "below_conduction_band_eV": 1.81}], "formation_energy_with_fermi_level_at_valence_band_top_eV": {"+2": 1.14, "+1": 0.86, "0": 1.57, "-1": 4.87, "-2": 7.81}, "formation_energy_with_fermi_level_in_mid_gap_eV": 1.57, "growth_for_these_energies": {"favours_the_defect": "most", "chemical_potentials_from_elements_at_0_K_eV": {"O": -1.1}, "in_equilibrium_with": ["O₂ gas at 1000 K and 1 bar"]}, "opposite_growth": {"chemical_potentials_from_elements_at_0_K_eV": {"O": -4.25}, "in_equilibrium_with": ["elemental Rb", "solid Sm₂O₃ from the Materials Project"], "adds_to_formation_energy_eV": 3.15}, "unpaired_electrons": {"+1": 1, "0": 0, "-2": 0}, "capture_of_a_carrier": {"charge_before": -2, "captures": "hole", "zero_phonon_line_eV": 2.94, "relaxation_energy_eV": 1.28, "mean_phonon_energy_meV": 36, "huang_rhys_factor": 35.7, "classical_barrier_to_nonradiative_capture_eV": 0.53, "emission_peak_if_radiative_eV": 1.65, "emission_width_at_300_K_eV": 0.65}}, "structure": {"cell": {"a": 3.582, "c": 19.619}, "sites": [["Rb", "3a", 0, 0, 0], ["Sm", "3b", 0, 0, 0.5], ["O", "6c", 0, 0, 0.2267]], "relaxed_in": "r²SCAN", "starting_structure": "a measured one from the Crystallography Open Database"}, "ground_state": {"method": "r²SCAN", "program": "our DFT code", "energy_above_hull_meV_per_atom": 0, "magnetic_order_without_4f_moments": "none"}, "notes_on_the_results": {"notes": ["The formation energies and levels are from single points in our DFT code with r²SCAN, at the same k-point, on the structures that VASP relaxed: the perfect cell's and the defect's at charges of +2, +1, 0, −1 and −2. The elements' energies are our DFT code's too, as the chemical potentials are. The structures, the spins, the orbitals that decide which states count and the relaxation that follows a capture are VASP's. So are r²SCAN's own gap and band edges above, and the energy by which the perfect crystal traps a carrier, which therefore compares only roughly with the energies here. Our DFT code holds the 4f electrons of Sm in the core too, with an f projector that was set by agreement with VASP.", "The level (0/−2) takes more than one electron at once (negative U), and there the charge −1 lies 0.18 eV higher.", "At a charge of −2, it has 1 Sm at 2.09 Å and 3 Rb at 2.43 Å. At a charge of 0, it has 1 O at 1.45 Å. At a charge of +1, with one unpaired electron and 61% of the atoms' spin on two O, it has 1 O at 1.41 Å.", "From its element at 0 K, whatever else that would form, it costs 1.10 eV less.", "At a charge of −2 the defect can capture a hole from the valence-band top, which frees 2.94 eV. The atoms then move, by 5.5 amu^½ Å in mass-weighted distance, and give 1.28 eV to phonons, so the emission peaks at 1.65 eV. Of that relaxation, 0.48 eV is the correction for the cell's size, mostly for the ions' polarisation beyond it. The motion and its forces are only those within the cell. By the forces that set off that motion, the phonons' mean energy is 36 meV, and so the Huang–Rhys factor is 36. That makes the band 0.51 eV wide at half its height in the cold, and 0.65 eV at 300 K. The two states' parabolas cross 0.53 eV up, which is the classical barrier to capture without light. Any error in HSE06's gap passes into these energies. This capture is at the level (−1/−2), 2.94 eV above the valence-band top and 1.99 eV below the conduction-band bottom. That isn't among the levels above, since the state at a charge of −1 misses being stable by 0.18 eV where it comes nearest. In that state, with one unpaired electron and 87% of the atoms' spin on two O, it has 1 O at 2.18 Å, 1 Sm at 2.20 Å and 3 Rb at 2.47 to 2.62 Å. Stiff modes rule the phonons' mean energy, so the Huang–Rhys factor is a lower bound. The hole is taken from its band's edge, though by this method it first traps itself in this crystal, by 0.49 eV, which would lower the zero-phonon line by as much. In our tests in GaN, this method's emission peaks were 0.15 to 0.9 eV too low.", "O₂ is taken as no richer than at 1000 K and 1 bar, and all else is at 0 K. With the Fermi level less than 1.03 eV below the conduction-band bottom its energy is below zero, so it would form until it had pushed the Fermi level back.", "At a charge of +2, where it isn't stable, the last carriers may be the band's own, which only so small a cell holds near the defect. The level (+1/0) lies inside r²SCAN's own valence band, and would leave the gap if it moved with that edge to HSE06's. Each charge's spin was chosen at a k-point that splits degenerate levels, and in PBEsol unless another came close there, so a higher one may be the true one. Only its likeliest places were calculated, so a lower one may have been missed. Only the nearest neighbours are listed, so longer bonds may be left out. HSE06 often makes so wide a gap too narrow, by a few tenths of an eV or, in the widest, by over 2 eV, so levels may lie further from one edge or both than is given, and one just inside the true gap may be missed. The edges' error also passes into the formation energies of charged states, and of those with a shallow or localised carrier.", "Another form of this crystal is 1 meV per atom lower, so this one may be unstable to a distortion that this supercell can't hold."]}, "run_times": {"this_property": ["Our DFT code, r²SCAN single point (4 atoms, 196 k-points): 5 s on 4 vCPUs (Intel Xeon).", "Our DFT code, HSE06 single point with band energies (4 atoms, 81 k-points, bands at 3 k-points): 22 s on 16 vCPUs (Intel Xeon).", "Our DFT code, r²SCAN single point with band energies (4 atoms, 256 k-points, bands at 4 k-points): 4 s on 4 vCPUs (Intel Xeon).", "Our DFT code, r²SCAN DFPT Γ-point phonons, permittivity and Born charges with their ground state (4 atoms, 196 k-points, 256-point k-mesh for the field's response in a reduced basis, 672-point k-mesh for the sum of the electric susceptibility): 3.6 min on 4 vCPUs (Intel Xeon).", "pydefect, finite-size charge corrections, 18 runs: 2 s each on 4 vCPUs (Intel Xeon), summing to 36 s.", "Our DFT code, r²SCAN single point, 6 runs (1 k-point): from 10 s (49 atoms) to 20 s (49 atoms, spin-polarised, charged cell) on 16 vCPUs (Intel Xeon), summing to 92 s.", "Its runs, timed or not, include those on the perfect crystal, and any on an element, but not those behind its hull of competing phases."]}}